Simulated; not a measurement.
{"what": "Modifying a surface, as before an etch: O replaced by 2 F, on bare α-MoO₃(010)", "coverage": "7 exchanges in the cell, which is 5.4 per nm², or 7/9 for each (1×1) cell of the unreconstructed face", "series": "The coverage changes, through 1, 2, 4, 7, 9 and 14 in the cell.", "method": "Plane-wave PAW DFT in our DFT code, with a smooth cutoff centred on 570 eV, a Γ-centred 2×2 mesh, a dipole correction, and Gaussian smearing of 0.02 eV, extrapolated to zero. Slabs and gases were relaxed in r²SCAN+rVV10. RPBE, rev-vdW-DF2 and HSE06 are single points on the r²SCAN+rVV10 structures and lattice, and of those only rev-vdW-DF2 has dispersion. The cell keeps the untreated lattice, so a modified layer can be strained. Energies have no zero-point, thermal or spin–orbit terms, and none is a barrier. Each slab's energy had a search for lower electronic states, spin-polarised ones included (a lighter one in HSE06). Each gas is the lowest of a few shapes, in each functional's own lowest spin, which needn't be the measured ground state.", "starting_surface": "Mo₁₈O₅₄, over 129.2 Å². The slab was cut from the bulk crystal, with one double layer of octahedra, of which the lower Mo and two in three of their O are held. The face's indices are those of the setting Pbnm. The slab is one sheet, which is too thin for a step that removes Mo.", "search": "Basin hopping with short anneals, on the learned potentials PET-MAD-XS and PET-MAD-S (1.6), which have no spin, tried 14,576 structures, with the added atoms on the surface, in its bonds and beneath it. From the lowest, 400 more were tried on another learned potential. In at least one round the lowest there didn't count, as part of its layer had come off or stood too high. The lowest structures at a neighbouring coverage (after a further search) and with other added elements were also tried here, first on a learned potential. The surface's own atoms could move, but none was added or lost beyond the exchange, which fixes only the net composition. A structure didn't count if a molecule had come off, if two like added atoms had bonded, if one lay among the held atoms, or if it stood over 6 Å above the starting top. DFT calculated 20 of them and relaxed 17, with PET-MAD-S choosing the optimiser's steps. The lowest in this cell needn't be the real surface's form, nor one that it can reach.", "known_errors": "This surface's values haven't been checked against measurements. On elemental metals, r²SCAN+rVV10 overbound 14 measured adatoms by a mean 12% of their bonds (0.41 eV), and RPBE erred by 5%. Against nine measured enthalpies of reactions among main-group gases, the bare electronic energies were off by a mean 2% (0.16 eV) in r²SCAN+rVV10, 8% in RPBE, 5% in rev-vdW-DF2 and 2% in HSE06. Against four of tungsten's fluorides, which also lack spin–orbit coupling, r²SCAN+rVV10 overbound by a mean 7% (0.9 eV). Removal energies haven't been checked against measurements, and aren't etch rates. They can jump by several eV between coverages, with how well the hole heals. Of about 1,600 whose remaining atoms another calculation also reached, a fifth were over 10% lower with the rest in its lowest known form. RPBE's removal energies can be far below the others'. In one test each on Si, TiN and HfO₂, relaxing the slabs in RPBE at its own volume raised them by 1, 5 and 19% (up to 0.65 eV), which closed under a fifth of that difference. A second search, twice as hard and from another seed, ended over 0.05 eV a cell above or below the first in 3 of 78 plain overlayers, and in 33 of 76 rebuilt layers. Those 33 differed by a median 3% of the mean reaction energy (0.04 eV), and four by over 10%. On the same structures and one k-point, VASP differed from our DFT code by a mean 0.7% in both 173 reaction energies (0.01 eV) and 100 removal energies (0.03 eV). Lower structures can still have been missed. A rebuilt layer's shift of levels depends on the structure that its search ended in, which all the methods share. In 76 such layers a second search moved it by a mean 22% (0.24 eV) in r²SCAN+rVV10, and by up to 2 eV, with a change of sign. It moved 78 plain overlayers' shifts by a mean 4%, and seven of those by 0.05 to 0.5 eV.", "lowest_structure_in_r²SCAN+rVV10": "Back bonds broken in the cell, besides those of the atoms that were exchanged: 2. Added atoms that lie beneath a neighbour: 4. Atoms other than H, N, O, S and halogens that lie over 1.2 Å from the starting places that they best match: 3 Mo (up to 3.6 Å; 2 lifted by over 1.5 Å, and at most 3.1). New bonds among the surface's own atoms: 1 Mo–O.", "reaction_energies_eV (negative is downhill)": [{"reaction": "O(surface) + 2 HF(g) → 2 F(surface) + H₂O(g)", "mean_from_the_starting_surface": {"r²SCAN+rVV10": -0.47, "RPBE": -0.41, "rev-vdW-DF2": -0.35, "HSE06": -0.33}, "methods_on_its_sign": "they agree", "mean_from_4_to_7_in_the_cell": {"r²SCAN+rVV10": -0.5, "RPBE": -0.41, "rev-vdW-DF2": -0.36, "HSE06": -0.34}}, {"reaction": "O(surface) + F₂(g) → 2 F(surface) + 1/2 O₂(g)", "mean_from_the_starting_surface": {"r²SCAN+rVV10": -3.61, "RPBE": -3.45, "rev-vdW-DF2": -3.35, "HSE06": -3.52}, "methods_on_its_sign": "they agree"}], "the_modified_layer": {"about": "All in r²SCAN+rVV10, as means over each group. For the surface's own atoms, two numbers are the values before and after the modification. Bonds are judged by distance. A back bond joins two of the starting surface's atoms, other than H and terminal groups, and counts as broken once it's 25% longer or another atom has gone into it. ICOHP (more negative for a stronger covalent bond, and not a bond energy) and the bond order ICOBI come from our DFT code's own, still provisional projection, and compare only between bonds of the same elements. Bader's charges are left out where their basins are in doubt. Löwdin's depend on the projection, and show only trends.", "added_atoms": [{"atoms": "9 F, bonded to 1 Mo", "height_over_those_Å": 0.08, "Bader_charge_e": -0.62, "Löwdin_charge_e": -0.42, "F–Mo": {"length_Å": 1.882, "range_Å": [1.83, 1.95], "ICOHP_eV": -5.35, "ICOBI": 0.67}}, {"atoms": "3 F, bonded to 1 Mo, with at least one of those over 0.6 Å above it", "height_over_those_Å": -1.29, "Bader_charge_e": -0.62, "Löwdin_charge_e": -0.43, "F–Mo": {"length_Å": 1.865, "ICOHP_eV": -5.53, "ICOBI": 0.69}}, {"atoms": "1 F, bonded to 2 Mo", "height_over_those_Å": -0.31, "Bader_charge_e": -0.72, "Löwdin_charge_e": -0.52, "F–Mo": {"length_Å": 2.108, "range_Å": [2.02, 2.2], "ICOHP_eV": -2.86, "ICOBI": 0.3}}, {"atoms": "1 F, bonded to 2 Mo, with at least one of those over 0.6 Å above it", "height_over_those_Å": -1.19, "Bader_charge_e": -0.68, "Löwdin_charge_e": -0.48, "F–Mo": {"length_Å": 2.165, "range_Å": [1.95, 2.38], "ICOHP_eV": -2.78, "ICOBI": 0.33}}], "lowest_and_highest_added_atom_over_the_starting_top_Å": [-2.27, 2.34], "mean_distance_to_the_nearest_like_added_atom_Å": {"F": 2.64}, "the_surface's_atoms": [{"atoms": "3 Mo, bonded to 1 F of the added atoms", "rise_Å": 0.01, "Bader_charge_e": [2.8, 2.83], "change_of_Löwdin_charge_e": 0.05, "back_bonds_an_atom": {"before": 4.0, "kept": 3.0, "lost_in_the_exchange": 1.0, "new": {"O": 1.0}}, "kept_back_bonds": {"to": "O", "length_Å": [1.956, 1.949], "ICOHP_eV": [-5.71, -5.84], "ICOBI": [0.803, 0.825]}}, {"atoms": "3 Mo, bonded to 2 F of the added atoms", "rise_Å": 0.35, "Bader_charge_e": [2.8, 2.87], "change_of_Löwdin_charge_e": 0.11, "back_bonds_an_atom": {"before": 4.0, "kept": 1.7, "broken": 0.3, "lost_in_the_exchange": 2.0, "new": {"O": 1.0}}, "kept_back_bonds": {"to": "O", "length_Å": [1.911, 1.818], "ICOHP_eV": [-6.3, -7.5], "ICOBI": [0.904, 1.107]}}, {"atoms": "1 lifted Mo, bonded to 3 F of the added atoms", "rise_Å": 3.11, "Bader_charge_e": [2.8, 2.86], "change_of_Löwdin_charge_e": 0.12, "back_bonds_an_atom": {"before": 4.0, "kept": 2.0, "broken": 1.0, "lost_in_the_exchange": 1.0}, "kept_back_bonds": {"to": "O", "length_Å": [1.965, 1.976], "ICOHP_eV": [-5.96, -5.86], "ICOBI": [0.861, 0.88]}}, {"atoms": "1 lifted Mo, bonded to 4 F of the added atoms", "rise_Å": 2.75, "Bader_charge_e": [2.8, 3.03], "change_of_Löwdin_charge_e": 0.28, "back_bonds_an_atom": {"before": 4.0, "kept": 2.0, "lost_in_the_exchange": 2.0}, "kept_back_bonds": {"to": "O", "length_Å": [1.965, 1.96], "ICOHP_eV": [-5.95, -6.96], "ICOBI": [0.861, 1.103]}}], "broken_back_bonds_in_the_cell": 2}, "levels_eV": {"about": "The edges are the highest filled and lowest empty levels on the mesh, from the vacuum over the top face. The whole slab's are often states of its untreated back, so the upper half's take only levels with a third or more of their weight above about the starting slab's middle, and can jump by 1 eV or more as a level crosses that share. They are a thin slab's, which may be surface states, and aren't the bulk's ionisation energy or electron affinity.", "edges": {"r²SCAN+rVV10": {"before": {"whole_slab": [-8.9, -6.58], "upper_half": [-8.9, -6.58]}, "after": {"whole_slab": [-8.84, -7.26], "upper_half": [-9.33, -7.26]}}, "HSE06": {"before": {"whole_slab": [-9.62, -6.35], "upper_half": [-9.62, -6.35]}, "after": {"whole_slab": [-9.55, -7.04], "upper_half": [-10.19, -7.04]}}}, "rise_of_the_vacuum_level_over_the_held_atoms'_potential": {"r²SCAN+rVV10": 0.03, "RPBE": 0.05, "rev-vdW-DF2": 0.04, "HSE06": 0.05}}, "other_structures": {"others_that_r²SCAN+rVV10_relaxed_to_within_0.01_to_0.2_eV_a_cell": 6, "some_with_other_sites_or_bonds (which needn't be the next lowest)": [{"r²SCAN+rVV10_energy_above_this_one_eV_a_cell": 1.49, "added_atoms": "10 F bonded to 1 Mo; 4 F bonded to 2 Mo. Broken bonds of the surface's own: 0."}]}, "structure": {"about": "Relaxed in r²SCAN+rVV10, in Cartesian Å, and without its 9 deepest atoms.", "cell": [[11.036, 0.0, 0.0], [0.0, 11.71, 0.0], [0.0, 0.0, 26.0]], "added": ["F 4.29 10.33 10.56", "F 6.22 8.57 10.44", "F 5.79 5.58 10.09", "F 3.24 9.24 8.46", "F 5.17 7.50 8.30", "F 2.79 6.18 8.27", "F 5.89 2.05 8.20", "F 0.92 9.73 6.28", "F 6.49 3.86 6.07", "F 2.68 11.61 6.07", "F 2.68 7.86 6.06", "F 6.47 11.69 6.03", "F 6.45 7.76 6.01", "F 4.54 1.97 5.95"], "others": ["O 3.20 4.86 10.66", "O 3.82 7.49 10.42", "Mo 4.02 5.93 9.68", "Mo 4.89 9.14 9.31", "O 3.18 2.17 8.51", "O 0.85 3.94 8.30", "O 5.78 10.09 8.28", "O 0.73 7.93 8.24", "O 8.30 0.11 8.23", "O 8.34 4.02 8.23", "O 8.24 7.92 8.22", "O 0.86 11.62 8.21", "O 4.62 4.50 8.11", "Mo 4.36 2.87 7.56", "Mo 1.00 4.03 6.65", "Mo 0.86 7.74 6.61", "Mo 8.27 0.29 6.58", "Mo 0.87 0.20 6.58", "Mo 8.35 4.20 6.57", "Mo 8.24 8.10 6.57", "O 0.87 1.95 6.46", "O 0.90 5.92 6.41", "O 8.28 2.01 6.36", "O 8.29 5.93 6.35", "O 8.22 9.82 6.35", "O 2.73 3.76 6.30", "O 10.09 11.63 6.08", "O 10.10 7.85 6.08", "O 10.14 3.88 6.08", "O 0.91 3.88 4.28", "O 0.89 11.70 4.27", "O 0.89 7.78 4.25", "O 8.29 7.80 4.25", "O 8.29 3.90 4.24", "O 8.29 11.71 4.24", "O 4.59 3.89 4.07", "O 4.59 7.76 4.06", "O 4.59 11.65 4.05", "O 2.75 1.87 3.88", "O 2.75 5.77 3.88", "O 2.75 9.67 3.88", "O 6.43 1.87 3.88", "O 6.43 5.77 3.88", "O 6.43 9.67 3.88", "O 10.11 1.87 3.88", "O 10.11 5.77 3.88", "O 10.11 9.67 3.88", "Mo 2.75 3.60 3.66", "Mo 2.75 7.51 3.66", "Mo 2.75 11.41 3.66", "Mo 6.43 3.60 3.66", "Mo 6.43 7.51 3.66", "Mo 6.43 11.41 3.66", "Mo 10.11 3.60 3.66", "Mo 10.11 7.51 3.66", "Mo 10.11 11.41 3.66"]}, "beyond_DFT": {"method": "The RPA is exact exchange and the random-phase approximation's correlation on PBEsol's orbitals, in our DFT code, as single points without spin on the r²SCAN+rVV10 structures, and rSE adds renormalised single excitations. The slabs have one shifted k-point, or 2×2 where that needed a large correction, and 10 Å or more of vacuum, and the response a cutoff of 200 eV, with our DFT code's own corrections for the mesh and that cutoff. A 2×2 mesh moved three such energies by at most 2%, and six with large corrections by 1 to 22% (about 0.02 eV at most). 400 eV moved three on Si(100) by about 1%. These values haven't been checked against measurements.", "k_mesh": "1×1", "reaction": "O(surface) + 2 HF(g) → 2 F(surface) + H₂O(g)", "mean_from_the_starting_surface_eV": {"RPA": -0.1, "RPA+rSE": -0.5}, "doubts": ["rSE may overbind on a metal with an empty d shell: against 13 measured adsorptions on TiO₂ it did so by a mean 29% (0.23 eV), where the plain RPA erred by 8%."]}, "run_times": ["r²SCAN+rVV10 relaxation of the starting surface in our DFT code, with other functionals' single points (72 atoms): 564 s on 16 vCPUs (AMD EPYC).", "r²SCAN+rVV10 relaxations of a gas in our DFT code, with other functionals' single points, 4 runs (2 to 3 atoms): 143 to 1,851 s each on 8 vCPUs (AMD EPYC).", "relaxations with the treatment undone, on the learned potential PET-MAD-S (1.6): 83 s on 16 vCPUs (Intel Xeon 6975P-C).", "HSE06 single points in our DFT code, from r²SCAN+rVV10's states (72 atoms): 723 s on 32 vCPUs (AMD EPYC 9755).", "basin hopping on the learned potentials PET-MAD-XS and PET-MAD-S (1.6), 3 runs (79 atoms): 1,820 to 3,574 s each on 16 vCPUs (AMD EPYC, Intel Xeon).", "random changes to structures, with no calculation, 2 runs: 6 to 10 s each on 4 vCPUs (AMD EPYC).", "relaxations with a learned potential, and not DFT, 6 runs (79 atoms): 3 to 42 s each on one shared H100.", "r²SCAN+rVV10 relaxations of a coverage's candidates in our DFT code, with other functionals' single points (79 atoms): 8,575 s on 16 vCPUs (Intel Xeon).", "HSE06 single points in our DFT code, from r²SCAN+rVV10's states (79 atoms): 33 s on one H100.", "the RPA on PBEsol's orbitals, in our DFT code, 3 runs (3 to 79 atoms): 14 to 64 s each on one H100.", "the RPA on PBEsol's orbitals, in our DFT code (2 atoms): 10 s on one H200."]}